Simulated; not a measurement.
{"formula": "BaSrFeO4", "space_group": "Cmcm", "property": "band gap", "method": {"name": "HSE06, without phonons or spin–orbit coupling", "program": "dft"}, "notes": ["HSE06 exaggerates a metal's splitting of the spins, and can make a half-metal of one that really has no such gap, or no moments.", "The calculation keeps the crystal's symmetry, so it could miss a gap that needs orbitals or charges to order, or atoms to pair.", "The remaining notes are on the crystal's structure and ground state.", "r²SCAN+U can choose the wrong magnetic order, or give one to a crystal that really has none."], "caution": "Some of these results are doubtful; see the notes after them.", "values": {"band_gap_eV": 0.0, "gap_of_one_spin_eV": 2.37, "sizes_of_the_largest_moments_within_atomic_spheres_μB": {"Fe": 3.52}}, "structure": {"cell": {"a": 5.564, "b": 12.787, "c": 5.567}, "sites": [["Ba", "4c", 0, 0.1024, 0.25], ["Sr", "4c", 0, 0.3873, 0.25], ["Fe", "4c", 0, 0.7479, 0.25], ["O", "4c", 0, 0.5942, 0.25], ["O", "4c", 0, 0.8974, 0.25], ["O", "8d", 0.25, 0.25, 0]], "relaxed_in": "r²SCAN+U (U = 2.5 eV on Fe)", "starting_structure": "a calculated one from the Alexandria database"}, "ground_state": {"method": "r²SCAN+U", "program": "dft", "energy_above_hull_meV_per_atom": 18, "band_gap_eV": 0.0, "magnetic_order": "ferromagnetic", "kind_of_order_is_decided_in_this_method": false}, "notes_on_the_results": {"notes": ["The valence and conduction bands overlap, by at least 0.11 eV.", "It is a half-metal in HSE06: the minority spin has a gap of 2.37 eV, with the Fermi level about 1.4 eV above the gap's lower edge.", "In r²SCAN+U it is a half-metal too.", "The remaining notes are on the crystal's structure and ground state.", "The magnetic order is undecided, since the lowest states are too close to rank with confidence.", "The crystal comes out as a metal with its U, which suits insulators: a U favours moments, and an order of charges or orbitals that would open a gap can be missed."], "on_the_method": {"known_error": "In our tests HSE06 and r²SCAN disagreed on which magnets are half-metals, as on Co₂MnSi and Co₂FeSi, and we have no test of one spin's gap against measurement."}}, "run_times": {"this_property": ["HSE06 single point with band energies, 2 runs (14 atoms, 90 k-points, bands at 13 k-points, spin-polarised): 8.3 to 12 min each on 16 vCPUs.", "PBEsol+U single point, 2 runs (14 atoms, 3×3×3 k-mesh, spin-polarised): 11 to 13 s each on 4 vCPUs (AMD EPYC).", "PBEsol+U search for the lowest filling of the orbitals (14 atoms, 3×3×3 k-mesh, spin-polarised, light settings): 8 s on 4 vCPUs (AMD EPYC).", "Together these used 5.5 vCPU-hours."]}}